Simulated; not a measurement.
{"formula": "GaP", "space_group": "F-43m", "property": "relaxed structure and ground state", "method": {"name": "optB88-vdW", "program": "VASP 6.6.1", "in_general": "The crystal is relaxed with density functional theory in VASP, a plane-wave PAW code, using optB88-vdW, a nonlocal van der Waals functional, with spin. DFT starts from a learned potential's guess (PET-MAD or PET-OMat) where that lies near the starting structure, and from the starting structure too where the guess goes far. A few collinear magnetic orders are tried wherever a moment survives, and the relaxation keeps the starting symmetry unless such an order lowers it. All this is at 0 K, for perfectly ordered crystals, without zero-point energy, spin–orbit coupling or a Hubbard U. VASP gives the energies, forces and stresses, and our own optimiser moves the atoms and the cell, with the stress corrected for the finite cutoff."}, "structure": {"cell": {"a": 5.506}, "sites": [["Ga", "4a", 0, 0, 0], ["P", "4c", 0.25, 0.25, 0.25]], "relaxed_in": "optB88-vdW", "starting_structure": "a measured one from the Crystallography Open Database", "before_relaxation": {"space_group": "F-43m", "cell": {"a": 5.45}, "sites": [["Ga", "4a", 0, 0, 0], ["P", "4c", 0.25, 0.25, 0.25]]}}, "values": {"volume_Å3_per_atom": 20.86, "density_g_per_cm3": 4.01, "formation_energy_eV_per_atom": -0.431, "band_gap_eV": 1.45, "least_direct_gap_eV": 1.45, "magnetic_order": "none"}, "measured": ["Measured at an unlisted temperature: a = 5.450 Å (Wyckoff, Crystal Structures, volume 1, 1963; COD 9008846). The relaxed volume is 3.1% larger."], "notes_on_the_results": {"notes": ["Relaxed GaP: space group F-43m, 2 atoms in the primitive cell, 20.86 Å³ per atom, 4.01 g/cm³", "Neighbours: Ga has 4 P at 2.38 Å [GaP₄ tetrahedron]. P has 4 Ga at 2.38 Å. The shortest Ga–Ga distance is 3.89 Å.", "Formation energy: −0.431 eV per atom, from α-Ga (space group Cmce) and black P (space group Cmce; measured enthalpies start from red P or else from white P, which lies higher).", "Magnetism: no moments survive from a start with parallel spins.", "Band gap (optB88-vdW): 1.45 eV, direct, at Γ."]}, "run_times": {"this_calculation": ["VASP, optB88-vdW single point, 2 runs (2 atoms): 10 s (8×8×8 k-mesh) and 20 s (5×5×5 k-mesh, spin-polarised, light settings) on 16 vCPUs (AMD EPYC).", "The learned potential PET-OMat, finite-difference Hessian to precondition DFT's relaxation (2 atoms): 9 s on 4 vCPUs (AMD EPYC).", "VASP, optB88-vdW relaxation (2 atoms, 5×5×5 k-mesh, 3 steps): 20 s on 16 vCPUs (Intel Xeon).", "VASP, optB88-vdW single point with band energies (2 atoms, 6×6×6 k-mesh, bands at 76 k-points): 13 s on 16 vCPUs (Intel Xeon).", "Together these used 17 vCPU-minutes."]}}